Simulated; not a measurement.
{"formula": "Y6WO12", "space_group": "R-3", "property": "elastic stiffness", "method": {"name": "r²SCAN, from the stresses under strains of about 1% with the atoms relaxed, at 0 K", "program": "dft", "known_error": "In our tests of r²SCAN on semiconductors and insulators without moments, the bulk modulus was typically 6% from the measured one (167 crystals), and the shear modulus 4%, mostly too high (57)."}, "notes": ["The constants are the independent ones, in Voigt's notation, with x along a and y in the plane of a and b.", "The first three moduli are a polycrystal's, as Hill's means of Reuss's and Voigt's bounds, and they give the sound speeds and the Debye temperature. The hydrostatic bulk modulus is a single crystal's, in the limit of zero pressure. The minimum conductivity is Cahill's estimate of what vibrations alone would carry in the same solid fully disordered, at high temperature, and isn't the crystal's.", "An elastically stable crystal can still have unstable vibrations.", "The values leave out spin–orbit coupling.", "The remaining notes are on the crystal's structure and ground state.", "In a wide-gap oxide of Ti, V, Nb, Ta, Mo or W, the gap in r²SCAN is typically 0 to 15% below the measured edge of absorption, by our tests."], "structure": {"cell": {"a": 9.762, "c": 9.323}, "sites": [["Y", "18f", 0.0419, 0.2546, 0.6439], ["W", "3a", 0, 0, 0], ["O", "18f", 0.0318, 0.2234, 0.4002], ["O", "18f", 0.0377, 0.1825, 0.8878]], "relaxed_in": "r²SCAN", "starting_structure": "a measured one from the Crystallography Open Database"}, "values": {"bulk_modulus_GPa": 156, "shear_modulus_GPa": 73.3, "young_modulus_GPa": 190, "poisson_ratio": 0.3, "elastically_stable": true, "elastic_constants_GPa": {"C11": 248, "C12": 122, "C13": 97.6, "C33": 274, "C44": 79.6, "C14": -6.8, "C15": 6.8}, "density_g_per_cm3": 5.89, "hydrostatic_bulk_modulus_GPa": 156, "bulk_modulus_bounds_GPa": [156, 156], "shear_modulus_bounds_GPa": [72.1, 74.6], "universal_anisotropy_index": 0.17, "bulk_over_shear_modulus": 2.13, "young_moduli_along_x_y_z_GPa": [175, 175, 222], "linear_compressibilities_along_x_y_z_per_TPa": [2.15, 2.15, 2.12], "longitudinal_sound_speed_km_per_s": 6.56, "transverse_sound_speed_km_per_s": 3.53, "mean_sound_speed_km_per_s": 3.94, "debye_temperature_K": 493, "minimum_lattice_thermal_conductivity_W_per_m_K": 1.3}, "measured": ["Measured on Y6WO12 (Fm-3m): density 6000 kg/m³."], "ground_state": {"method": "r²SCAN", "program": "dft", "energy_above_hull_meV_per_atom": 0, "magnetic_order": "none"}, "run_times": {"this_property": ["r²SCAN relaxation in a fixed cell for the elastic constants, 5 runs (19 atoms, 100 k-points): from 9 s (3 steps) to 62 s (6 steps) on 16 vCPUs, summing to 3.3 min."]}}